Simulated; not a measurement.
{"formula": "SrAl2Sb2", "space_group": "R-3m", "property": "Seebeck coefficient against doping and temperature", "of": {"carriers": "holes"}, "method": {"name": "Boltzmann equation at a constant relaxation time, on HSE06's bands with spin–orbit coupling, as our own script fitted them to its levels and r²SCAN's", "program": "The DFT code and BoltzTraP2 26.3.1", "known_error": "In our tests on five undoped semimetals at 300 K, it had the wrong sign in two, and missed the measured coefficients by 8 to 79 μV/K, while it gave another, Fe₂VAl, a false gap of about 1 eV. In later tests with the DFT code on ScAs and WSi₂, whose bands overlap by over 1 eV, it had the right signs, and missed their small coefficients by up to 7 μV/K. In our tests on 16 doped crystals with gaps under 1 eV in r²SCAN, it missed 66 measured coefficients by 20 μV/K in the median, and nine in ten by under 70. Our checks add no k-points between the lines that a note describes, so a value can occasionally be off by several times what they show, above all where many bands cross near an edge, as in a supercell."}, "notes": ["Each mass is that of one parabolic band with as many holes and the same conductivity or Seebeck coefficient. Those are of the holes alone, and count the undoped crystal's own among them.", "The values without an axis are for grains of all orientations side by side.", "While one sign of carrier conducts, the coefficient depends on how the relaxation time changes with energy, and not on its length. The second set of values has scattering in proportion to the density of states, which in doped crystals missed measurements by more, nearly always falling short, and sometimes had the wrong sign.", "The highest power factor is sought among the dopings of 10¹⁷ to 10²¹ per cm³ that give the coefficient the carriers' own sign, and leave the Fermi level within 0.5 eV of the gap.", "Doping only moves the Fermi level in the static crystal's bands, which is crude at 10²¹ per cm³. Phonon drag and polarons are left out, and whether the crystal can be so doped or so heated isn't calculated."], "caution": "Some of these results are doubtful; see the notes after them.", "structure": {"cell": {"a": 4.362, "c": 27.109}, "sites": [["Sr", "3a", 0, 0, 0], ["Al", "6c", 0, 0, 0.4531], ["Sb", "6c", 0, 0, 0.2523]], "relaxed_in": "r²SCAN+rVV10", "starting_structure": "a calculated one from the Alexandria database"}, "values": {"net_doping_per_cm3": [1e+18, 1e+19, 1e+20, 1e+21], "seebeck_coefficient_microvolt_per_K": {"300 K": [286, 117, 37, null], "600 K": [99, 185, 71, null], "900 K": [-12, 120, 103, null]}, "seebeck_coefficient_with_scattering_by_density_of_states_microvolt_per_K": {"300 K": [236, 75, 13, null], "600 K": [240, 135, 26, null], "900 K": [171, 151, 44, null]}, "seebeck_coefficient_by_axis_microvolt_per_K": {"a": {"300 K": [285, 117, 38, null], "600 K": [-66, 176, 75, null], "900 K": [-166, 20, 107, null]}, "c": {"300 K": [287, 116, 35, null], "600 K": [274, 192, 69, null], "900 K": [206, 208, 100, null]}}, "conductivity_over_relaxation_time_1e18_per_ohm_m_s": {"300 K": [0.16, 1.5, 11, null], "600 K": [0.36, 1.4, 10, null], "900 K": [1.4, 1.8, 10, null]}, "conductivity_over_relaxation_time_by_axis_1e18_per_ohm_m_s": {"a": {"300 K": [0.092, 0.86, 6.4, null], "600 K": [0.28, 0.82, 6.3, null], "900 K": [1.2, 1.3, 6.1, null]}, "c": {"300 K": [0.29, 2.7, 19, null], "600 K": [0.53, 2.5, 18, null], "900 K": [1.7, 2.9, 18, null]}}, "undoped_seebeck_coefficient_microvolt_per_K": {"300 K": 58, "600 K": -12, "900 K": -34}, "undoped_seebeck_coefficient_with_scattering_by_density_of_states_microvolt_per_K": {"300 K": 472, "600 K": 246, "900 K": 171}, "undoped_seebeck_coefficient_by_axis_microvolt_per_K": {"a": {"300 K": -223, "600 K": -197, "900 K": -187}, "c": {"300 K": 448, "600 K": 257, "900 K": 202}}, "undoped_conductivity_over_relaxation_time_1e18_per_ohm_m_s": {"300 K": 0.0075, "600 K": 0.32, "900 K": 1.4}, "undoped_conductivity_over_relaxation_time_by_axis_1e18_per_ohm_m_s": {"a": {"300 K": 0.0065, "600 K": 0.29, "900 K": 1.3}, "c": {"300 K": 0.0094, "600 K": 0.4, "900 K": 1.7}}, "undoped_carriers_of_each_sign_per_cm3": {"300 K": 3e+16, "600 K": 1.4e+18, "900 K": 6.5e+18}, "fermi_level_below_the_valence_band_top_eV": {"300 K": [-0.02, 0.07, 0.31, null], "600 K": [-0.06, 0.04, 0.3, null], "900 K": [-0.04, 0.02, 0.28, null]}, "conductivity_mass_in_electron_masses": {"300 K": [0.18, 0.19, 0.27, null], "600 K": [0.2, 0.21, 0.27, null], "900 K": [0.23, 0.23, 0.28, null]}, "seebeck_mass_in_electron_masses": {"300 K": [0.2, 0.2, 0.26, null], "600 K": [0.21, 0.21, 0.26, null], "900 K": [0.23, 0.23, 0.27, null]}, "highest_power_factor_over_relaxation_time_1e10_W_per_m_K2_s": {"300 K": 2.0, "600 K": 5.6, "900 K": 11}, "doping_at_that_power_factor_per_cm3": {"300 K": 7e+18, "600 K": 3e+19, "900 K": 1e+20}, "seebeck_coefficient_at_that_power_factor_microvolt_per_K": {"300 K": 138, "600 K": 118, "900 K": 105}, "gap_of_these_bands_eV": 0.29}, "ground_state": {"method": "r²SCAN+rVV10", "program": "dft", "energy_above_hull_meV_per_atom": 36, "magnetic_order": "none"}, "notes_on_the_results": {"notes": ["The bands are r²SCAN's, corrected by a fit to HSE06's own levels at 58 k-points. Near the edges the fit misses a point that is left out of it by about 2 meV, on average.", "The bands have a gap of 0.29 eV, against a gap of 0.10 eV in r²SCAN with spin–orbit coupling.", "Within 0.3 eV of their top, the valence bands have maxima at the zone-boundary point k = (0, 0, 1.5) (one valley). Here k is in the reciprocal axes of the conventional cell. Valleys with a barrier of under 15 meV between them count as one. Where two bands cross, the interpolation can make the crossing look like a valley.", "The sums count the calculated bands' states within 1.2 eV of the band edges, with BoltzTraP2's limit on the Fermi function's argument (fd._FD_XMAX) set to 60. For the second set, our script finds the mean squared velocity at each energy in bins of 0.005 meV, on up to eight randomly shifted k-meshes.", "BoltzTraP2 interpolated the bands from 1,610 k-points that symmetry leaves distinct, and misses further points near the edges by about 1 meV. The crystal's lattice planes lie up to 9.0 Å apart, so each k-point near a band edge was put on a line of 16 across the zone, at right angles to those planes. As a check, the sums were repeated with lines of half as many, and with a Fourier series that is smoother from one line to the next, and on a coarser mesh of the interpolated bands, each time with other random shifts. That changes the given tables of Seebeck coefficients and conductivities by 4% or less, with a coefficient's size taken as at least 86 μV/K and at most 500.", "The undoped crystal's own electrons and holes change the coefficient by 10 μV/K or more up to 10¹⁸ per cm³ at 600 K and up to 10¹⁹ at 900 K, and the second set's often at heavier doping and lower temperature too. Those values, of which some even have their sign reversed, hang on the gap, and on giving electrons and holes the same relaxation time.", "The undoped values hang on the gap, and the coefficient above all on the assumption that electrons and holes have the same relaxation time. At 600 and 900 K the two sets disagree even in its sign, so the bands alone don't settle it. At 300 K they hold only for a perfect crystal, since a real one's defects can outnumber so few carriers.", "A null Seebeck coefficient at one doping is where the Fermi level would lie over 0.5 eV beyond the gap, which wasn't calculated.", "The remaining notes are on the crystal's structure and ground state.", "In r²SCAN+rVV10, a gap as narrow as this crystal's is often half the real one, or less."]}, "run_times": {"this_property": ["r²SCAN single point, 2 runs (5 atoms): 4 s (64 k-points) and 7 s (338 k-points) on 4 vCPUs (AMD EPYC).", "r²SCAN single point with band energies, 2 runs (5 atoms, 196 k-points): 6 s (bands at 9 k-points) and 12 s (bands at 89 k-points) on 4 vCPUs (AMD EPYC).", "r²SCAN+SOC single point with band energies, 4 runs (5 atoms, 196 k-points): from 9 s (bands at 42 k-points) to 25 s (bands at 125 k-points) on 16 vCPUs (Intel Xeon), summing to 65 s.", "r²SCAN+SOC single point with band energies, 2 runs (5 atoms, 196 k-points, bands at 10 k-points): 14 to 16 s each on 4 vCPUs (Intel Xeon).", "Gaussian-process model of a hybrid's correction to the bands, 3 runs: 1 to 2 s each on 4 vCPUs (AMD EPYC), summing to 4 s.", "HSE06+SOC single point with band energies, 2 runs (5 atoms, 50 k-points, light settings): 98 s (bands at 20 k-points) and 1.7 min (bands at 28 k-points) on 16 vCPUs (Intel Xeon).", "r²SCAN+SOC single point with band energies, 6 runs (5 atoms, 196 k-points): from 30 s to 56 s (both of those: bands at 209 k-points) on 16 vCPUs (Intel Xeon), summing to 3.8 min.", "BoltzTraP2, band interpolation and Boltzmann transport, 4 runs (5 atoms, 4 bands): from 56 s to 95 s (both of those: 1,610 irreducible k-points) on 4 vCPUs (AMD EPYC), summing to 5.0 min.", "BoltzTraP2, band interpolation and search for valleys (5 atoms, 4 bands, 363 irreducible k-points): 16 s on 4 vCPUs (AMD EPYC).", "Together these used 2.6 vCPU-hours."]}}